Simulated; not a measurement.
{"formula": "YAg2Te3", "space_group": "C2/m", "property": "Bader charges", "method": {"name": "r²SCAN+rVV10, with Bader's analysis of the density", "program": "our DFT code", "known_error": "In our tests on over 100 crystals, our DFT code's and VASP's mean charges of an element differed by 0.01 e in the median, and by about 0.3 e at most, in perchlorates, where our DFT code's match a calculation with all the electrons."}, "notes": ["Sites are numbered by element in the order of the structure's list, and are given only where an element's atoms differ by 0.05 e or more.", "A Bader charge is not an oxidation state: in a salt it's usually smaller, and in an alloy it also counts how the atoms share the space.", "Our own script averages the atoms' charges, and gives any maximum of the density on a bond between two like atoms of a non-metal or metalloid to those atoms.", "Electrons between the atoms, as in an electride, count as an atom's unless the density has a maximum there.", "The values leave out spin–orbit coupling."], "structure": {"cell": {"a": 21.99, "b": 4.214, "c": 7.658, "beta": 94.67}, "sites": [["Ag", "4i", 0.0423, 0, 0.1569], ["Ag", "4i", 0.2945, 0, 0.5575], ["Y", "4i", 0.3486, 0, 0.9565], ["Te", "4i", 0.0856, 0, 0.8198], ["Te", "4i", 0.2448, 0, 0.2134], ["Te", "4i", 0.4195, 0, 0.6252]], "relaxed_in": "r²SCAN+rVV10", "starting_structure": "a calculated one from the Alexandria database"}, "values": {"mean_charges_e": {"Ag": 0.06, "Y": 1.8, "Te": -0.64}, "charges_of_unlike_sites_e": {"Ag1": 0.02, "Ag2": 0.1, "Te1": -0.74, "Te2": -0.82, "Te3": -0.36}, "mean_basin_volumes_Å3": {"Ag": 22.4, "Y": 16.0, "Te": 38.7}}, "ground_state": {"method": "r²SCAN+rVV10", "program": "our DFT code", "energy_above_hull_meV_per_atom": 78, "magnetic_order": "none"}, "run_times": {"this_property": ["Our DFT code, r²SCAN+rVV10 single point with Bader charges (12 atoms, 288 k-points): 26 s on 16 vCPUs (AMD EPYC)."]}}